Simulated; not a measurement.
{"series": "Al(C2H5)3* + RuCl2(CO)3* → Al(C2H5)3Cl* + RuCl(CO)3*, on the clean faces of conductors", "what_changes": "the face", "about": "These values are gathered from the members' own records, and the series may have further members that aren't given here. A pair of members is compared in the methods that have both. The methods disagree on it if two put it in opposite orders, each by more than any stated margin, and it's otherwise too close to tell if one is within that margin. Signs are counted likewise. A percentage is null where the mean size is within the margin. Agreement between methods doesn't show that they're right.", "quantities": [{"quantity": "the reaction's energy, in eV", "methods_and_checks": ["Plane-wave PAW DFT. rev-vdW-DF2 made the structures and vibrations, from starts that learned potentials proposed, and r²SCAN+rVV10, optB88-vdW and RPBE are single points on those structures. optB88-vdW is close kin to rev-vdW-DF2, so their agreement shows little, and RPBE has no dispersion, so it binds large fragments too weakly. A star marks what is adsorbed. Each fragment is alone in its cell on a clean face, where a film that grows is crowded and rough. Energies are electronic, with no zero-point energy unless they say so. Against 9 binding energies of H, O and small molecules on Ru, Rh and Ir, derived from measurements, the mean absolute error was 0.33 eV (29% of the mean size) in rev-vdW-DF2, 0.49 (43%) in r²SCAN+rVV10, 0.33 (29%) in optB88-vdW and 0.29 (25%) in RPBE. In rev-vdW-DF2, all of them were too strong. RPBE's error is mostly that of NH₃ and two alkanes, which it binds too weakly or not at all. In rev-vdW-DF2, 7 differences between them of over 0.2 eV (0.61 on average) were 25% off, and 100% had the right sign. So rev-vdW-DF2 missed our pass mark (0.2 eV and 25%, with differences under 50% off and 85% right in sign). Trends between faces are barely tested. No measured case had a halogen, a precursor or a large ligand, or was on Mo or a compound. In all 26 whole reactions that were checked against tabulated enthalpies (of metal halides, carbonyls and RuO₄), all four methods put the way from the gaseous precursor to the film too far uphill, by a mean 1.6 to 1.9 eV a molecule (47% to 57% of the mean size). Their spread doesn't show this error, and how it's shared among the steps is unknown."], "members": [{"member": "RuAl(100)", "note": "Al(C2H5)3Cl* has a pose 0.18 eV lower in rev-vdW-DF2 that counts as broken, though its Al–C distance is only 2.81 Å, so its energy depends on where a bond is taken to end.", "rev-vdW-DF2": -0.43, "r²SCAN+rVV10": -0.3, "optB88-vdW": -0.44, "RPBE": -0.47}, {"member": "RuAl(110)", "note": "Al(C2H5)3Cl* is 0.15 eV higher in rev-vdW-DF2 in the lowest pose found with no bond past the usual limit.", "rev-vdW-DF2": 0.1, "r²SCAN+rVV10": 0.18, "optB88-vdW": 0.15, "RPBE": 0.08}], "agreement": {"margin": 0.05, "all methods but RPBE": {"on_each_member's_sign": {"agree": 2, "disagree": 0}, "on_each_pair's_order": {"agree": 1, "disagree": 0}}, "all methods": {"on_each_member's_sign": {"agree": 2, "disagree": 0}, "on_each_pair's_order": {"agree": 1, "disagree": 0}}, "r²SCAN+rVV10 against rev-vdW-DF2": {"on_each_member's_sign": {"agree": 2, "disagree": 0}, "on_each_pair's_order": {"agree": 1, "disagree": 0}, "mean_difference": 0.105, "mean_absolute_difference_as_percent_of_the_mean_size": 39.6, "mean_absolute_difference_in_changes_between_members_as_percent_of_their_mean_size": 9.4}, "optB88-vdW against rev-vdW-DF2": {"on_each_member's_sign": {"agree": 2, "disagree": 0}, "on_each_pair's_order": {"agree": 1, "disagree": 0}, "mean_difference": 0.02, "mean_absolute_difference_as_percent_of_the_mean_size": 11.3, "mean_absolute_difference_in_changes_between_members_as_percent_of_their_mean_size": 11.3}, "RPBE against rev-vdW-DF2": {"on_each_member's_sign": {"agree": 2, "disagree": 0}, "on_each_pair's_order": {"agree": 1, "disagree": 0}, "mean_difference": -0.03, "mean_absolute_difference_as_percent_of_the_mean_size": 11.3, "mean_absolute_difference_in_changes_between_members_as_percent_of_their_mean_size": 3.8}}}, {"quantity": "the barrier, as the rise from the reactants to the highest of them, the top and the products, in eV", "methods_and_checks": ["Plane-wave PAW DFT. rev-vdW-DF2 made the structures and vibrations, from starts that learned potentials proposed, and r²SCAN+rVV10, optB88-vdW and RPBE are single points on those structures. optB88-vdW is close kin to rev-vdW-DF2, so their agreement shows little, and RPBE has no dispersion, so it binds large fragments too weakly. A star marks what is adsorbed. Each fragment is alone in its cell on a clean face, where a film that grows is crowded and rough. Energies are electronic, with no zero-point energy unless they say so. Against 15 barriers of small molecules on Ru, Rh, Ir and NiAl, derived from measurements (three are those of functionals that match molecular beams, one of them RPBE), the mean absolute error was 0.41 eV (46% of the mean size) in rev-vdW-DF2, 0.50 (55%) in r²SCAN+rVV10, 0.35 (39%) in optB88-vdW and 0.16 (18%) in RPBE. On average rev-vdW-DF2 put the 7 from the gas 0.56 eV (77%) too low, the 5 splittings on the surface 0.29 eV (31%) too low and the 3 recombinations 0.28 eV (22%) too high. In rev-vdW-DF2, 29 differences between them of over 0.2 eV (0.87 on average) were 58% off, and 86% had the right sign. So rev-vdW-DF2 missed our pass mark (0.2 eV and 25%, with differences under 50% off and 85% right in sign). RPBE met it. Trends between faces are barely tested. No measured case had a halogen, a precursor or a large ligand, or was on Mo or a silicide. In all 26 whole reactions that were checked against tabulated enthalpies (of metal halides, carbonyls and RuO₄), all four methods put the way from the gaseous precursor to the film too far uphill, by a mean 1.6 to 1.9 eV a molecule (47% to 57% of the mean size). Their spread doesn't show this error, and how it's shared among the steps is unknown."], "members": [{"member": "RuAl(100)", "note": "On the lowest proposed path DFT couldn't converge this step's saddle, so the barrier is only an estimate, which may be too high or too low. Al(C2H5)3Cl* has a pose 0.18 eV lower in rev-vdW-DF2 that counts as broken, though its Al–C distance is only 2.81 Å, so its energy depends on where a bond is taken to end.", "rev-vdW-DF2": 0.19, "r²SCAN+rVV10": 0.25, "optB88-vdW": 0.21, "RPBE": 0.55}, {"member": "RuAl(110)", "note": "Al(C2H5)3Cl* is 0.15 eV higher in rev-vdW-DF2 in the lowest pose found with no bond past the usual limit. ", "rev-vdW-DF2": 1.03, "r²SCAN+rVV10": 1.23, "optB88-vdW": 0.93, "RPBE": 0.95}], "agreement": {"margin": 0.05, "all methods but RPBE": {"on_each_member's_sign": {"agree": 2, "disagree": 0}, "on_each_pair's_order": {"agree": 1, "disagree": 0}}, "all methods": {"on_each_member's_sign": {"agree": 2, "disagree": 0}, "on_each_pair's_order": {"agree": 1, "disagree": 0}}, "r²SCAN+rVV10 against rev-vdW-DF2": {"on_each_member's_sign": {"agree": 2, "disagree": 0}, "on_each_pair's_order": {"agree": 1, "disagree": 0}, "mean_difference": 0.13, "mean_absolute_difference_as_percent_of_the_mean_size": 21.3, "mean_absolute_difference_in_changes_between_members_as_percent_of_their_mean_size": 16.7}, "optB88-vdW against rev-vdW-DF2": {"on_each_member's_sign": {"agree": 2, "disagree": 0}, "on_each_pair's_order": {"agree": 1, "disagree": 0}, "mean_difference": -0.04, "mean_absolute_difference_as_percent_of_the_mean_size": 9.8, "mean_absolute_difference_in_changes_between_members_as_percent_of_their_mean_size": 14.3}, "RPBE against rev-vdW-DF2": {"on_each_member's_sign": {"agree": 2, "disagree": 0}, "on_each_pair's_order": {"agree": 1, "disagree": 0}, "mean_difference": 0.14, "mean_absolute_difference_as_percent_of_the_mean_size": 36.1, "mean_absolute_difference_in_changes_between_members_as_percent_of_their_mean_size": 52.4}}}]}